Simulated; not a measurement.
{"formula": "Ca8PdAu2", "space_group": "C2/m", "property": "electric field gradients and quadrupole couplings", "method": {"name": "r²SCAN", "program": "our DFT code", "known_error": "These runs use's own PAW data, which differ from the ground state's."}, "notes": ["The gradients are for atoms at rest. Vzz is the tensor's principal value of largest size. A coupling is the size of eQVzz/h, for the isotope's tabulated quadrupole moment Q (Stone, IAEA, INDC(NDS)-0833, 2021). A site's number counts its element's sites in the structure's order.", "Spin–orbit coupling is left out, which can move the gradients at and beside Au. In our tests it moved some heavy elements' by next to nothing, and Bi's in Bi₂Se₃ by over half."], "caution": "Some of these results are doubtful; see the notes after them.", "values": {"sites": {"Ca1": {"Vzz_1e21_V_per_m2": -2.27, "asymmetry": 0.59, "isotope": "43Ca", "quadrupole_coupling_size_MHz": 2.23, "highest_NQR_line_MHz": 0.461}, "Ca2": {"Vzz_1e21_V_per_m2": -0.83, "asymmetry": 0.74, "isotope": "43Ca", "quadrupole_coupling_size_MHz": 0.819, "highest_NQR_line_MHz": 0.165}, "Ca3": {"Vzz_1e21_V_per_m2": -0.82, "asymmetry": 0.61, "isotope": "43Ca", "quadrupole_coupling_size_MHz": 0.809, "highest_NQR_line_MHz": 0.167}, "Ca4": {"Vzz_1e21_V_per_m2": 1.57, "asymmetry": 0.15, "isotope": "43Ca", "quadrupole_coupling_size_MHz": 1.55, "highest_NQR_line_MHz": 0.331}, "Pd": {"Vzz_1e21_V_per_m2": 5.54, "asymmetry": 0.93, "isotope": "105Pd", "quadrupole_coupling_size_MHz": 88.4, "highest_NQR_line_MHz": 23.7}, "Au": {"Vzz_1e21_V_per_m2": 3.06, "asymmetry": 0.24, "Vzz_axis": "along b", "isotope": "197Au", "quadrupole_coupling_size_MHz": 40.5, "highest_NQR_line_MHz": 20.4}}}, "structure": {"cell": {"a": 19.086, "b": 4.953, "c": 7.304, "beta": 105.58}, "sites": [["Ca", "4i", 0.0923, 0, 0.4419], ["Ca", "4i", 0.1666, 0, 0.9691], ["Ca", "4i", 0.2889, 0, 0.6768], ["Ca", "4i", 0.4649, 0, 0.1946], ["Pd", "2a", 0, 0, 0], ["Au", "4i", 0.314, 0, 0.2866]], "relaxed_in": "r²SCAN", "starting_structure": "a calculated one from the Alexandria database"}, "ground_state": {"method": "r²SCAN", "program": "our DFT code", "energy_above_hull_meV_per_atom": 72, "magnetic_order": "none"}, "notes_on_the_results": {"notes": ["At Au, a coarser mesh of k-points changes the gradient by 13%.", "By Löwdin's projections in our DFT code, Au's d orbitals hold 9.67 electrons, and dxy + dx²−y² − (dxz + dyz)/2 − dz² is 0.00, with z along the axis of Vzz. These counts move charge from anions to cations, so they compare only between sites with like neighbours, and to about 0.03 electron. A positive imbalance makes Vzz more positive, but uneven p orbitals, which aren't counted, often outweigh it.", "The gradient at Pd is what is left of large parts that cancel. In our repeats of gradients over 0.3 × 10²¹ V/m² that passed our other checks, our DFT code's and VASP's sizes differed by over a quarter at 3 of 36 sites of Pd.", "The gradient at Au is less sure than the known error says. Those of linear gold(I) were 11 to 38% too small, and those of square-planar gold(III) up to 1.9 mm/s off, most of all where the measured one is near zero.", "At Ca1, Ca2, Ca3, Ca4 and Pd, a coarser mesh of k-points may change the gradient by up to a quarter, or by 0.04 × 10²¹ V/m² where it is small.", "Where the asymmetry is near 1, Vzz's sign and axis say little."]}, "run_times": {"this_property": ["Our DFT code, r²SCAN single point with electric field gradients (11 atoms, 648 k-points): 3.4 min on 4 vCPUs (Intel Xeon).", "Our DFT code, r²SCAN single point with electric field gradients on a coarser k-mesh as a check (11 atoms, 280 k-points): 1.8 min on 4 vCPUs (Intel Xeon).", "Our DFT code, r²SCAN single point (11 atoms, 280 k-points): 26 s on 16 vCPUs (Intel Xeon).", "Together these used 27 vCPU-minutes."]}}